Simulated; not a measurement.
{"material": "amorphous Ta₆₇La₃₃ oxide", "nominal_atomic_percent": {"La": 10.41, "O": 68.45, "Ta": 21.14}, "how_its_cells_were_made": "The learned potential PET-MAD-S 1.6 cooled 6 melts of about 102 atoms (starting temperature 4300 to 4500 K) at 95 to 99 K/ps, with its pressure corrected to DFT's, to 45% of their starting temperature, and then to 300 K in a few ps. VASP, in r²SCAN+rVV10 without spin, then relaxed each glass's atoms and volume at 0 K. Springs kept the hot anions from pairing. So fast a quench leaves more disorder than a real glass has, and the composition may really crystallise or unmix.", "cell": "Number 2 of 6. One cell's values scatter about the glass's.", "atoms_in_the_cell": {"La": 10, "O": 70, "Ta": 22}, "structure": {"method": "A learned potential's quench, last relaxed in r²SCAN+rVV10 by our DFT code.", "cubic_cell_side_angstrom": 11.656, "positions_angstrom": {"La": [[3.43, 5.99, 7.09], [2.8, 2.02, 5.54], [1.57, 0.84, 11.14], [6.81, 3.4, 10.64], [8.75, 5.61, 4.51], [3.65, 11.25, 2.73], [6.71, 2.76, 6.68], [9.2, 9.49, 7.28], [0.2, 6.0, 2.56], [6.31, 7.04, 9.92]], "O": [[2.3, 4.54, 5.3], [1.11, 11.6, 9.04], [1.25, 3.07, 10.43], [5.72, 6.28, 7.52], [8.19, 0.95, 2.54], [7.19, 5.47, 0.13], [7.97, 3.3, 4.33], [8.85, 9.43, 4.57], [10.59, 11.37, 7.29], [11.11, 4.89, 7.73], [7.65, 8.08, 11.61], [7.89, 7.54, 2.68], [4.86, 3.94, 5.45], [2.74, 6.16, 2.9], [1.04, 6.45, 6.53], [3.18, 9.24, 4.41], [2.22, 10.93, 6.51], [2.14, 9.25, 11.01], [9.96, 7.42, 0.55], [3.13, 1.42, 1.2], [7.07, 8.62, 7.89], [5.43, 8.09, 2.92], [10.01, 7.26, 7.39], [4.48, 3.48, 0.05], [4.93, 4.6, 9.42], [11.09, 9.72, 0.23], [5.47, 1.33, 2.41], [10.63, 1.64, 3.99], [4.15, 8.38, 6.85], [0.61, 8.52, 2.82], [2.35, 5.29, 10.87], [5.26, 10.68, 0.85], [11.1, 4.67, 4.66], [10.11, 4.03, 10.07], [9.29, 9.36, 9.64], [10.75, 10.69, 2.97], [6.26, 1.34, 9.13], [3.75, 11.18, 10.25], [1.47, 10.98, 1.58], [7.25, 7.34, 5.23], [3.13, 3.18, 3.22], [11.49, 9.47, 5.69], [4.05, 7.51, 11.04], [1.72, 0.75, 3.79], [0.18, 8.97, 8.27], [9.32, 5.3, 2.2], [0.71, 2.62, 6.34], [4.81, 10.84, 7.63], [4.42, 1.82, 7.25], [1.14, 7.27, 0.59], [2.19, 7.29, 8.77], [6.75, 10.48, 2.95], [8.42, 4.66, 6.61], [0.11, 6.38, 9.88], [8.02, 3.21, 8.64], [2.45, 4.25, 8.25], [3.43, 1.94, 9.74], [4.29, 0.07, 4.96], [5.62, 9.29, 10.12], [0.02, 1.51, 1.23], [8.3, 10.68, 0.5], [8.26, 5.96, 9.24], [6.83, 1.48, 0.16], [7.96, 0.96, 5.69], [10.42, 7.25, 4.03], [5.86, 9.47, 5.3], [11.6, 4.61, 0.8], [3.2, 8.95, 1.67], [4.34, 6.6, 4.79], [5.23, 4.42, 2.64]], "Ta": [[7.05, 8.91, 3.83], [0.52, 4.42, 6.11], [8.74, 1.65, 4.17], [1.03, 9.19, 1.06], [4.62, 0.72, 8.78], [0.12, 4.54, 10.68], [10.74, 9.1, 4.1], [3.65, 7.84, 3.24], [9.23, 9.18, 11.41], [4.03, 4.79, 4.0], [3.28, 3.84, 9.88], [4.27, 9.66, 11.22], [6.03, 7.86, 6.6], [4.37, 2.71, 1.77], [6.95, 0.09, 1.34], [3.96, 10.24, 6.06], [0.59, 10.69, 7.58], [0.14, 0.63, 2.8], [8.39, 6.52, 1.15], [9.16, 4.69, 8.34], [2.24, 7.21, 10.64], [0.07, 7.04, 8.03]]}}, "density": {"method": "The volume that VASP's r²SCAN+rVV10 gave after the learned potential's quench.", "known_error": "It was 4% from the measured density (root mean square) in 45 oxide glasses and dense films.", "g_per_cm3": 6.81}, "thermal_conductivity": {"method": "Calculated by the harmonic theory of Allen and Feldman, in r²SCAN+rVV10 without spin, by our plane-wave PAW DFT code. That relaxed the cell's atoms again at its volume, to 0.003 eV/Å, and found its force constants by perturbation theory, at 500 eV and Γ. They were interpolated to 4×4×4 wavevectors, with the long-ranged forces of the Born charges. A mode's diffusivity sums its couplings to the others by the heat flux, and we gave that sum's delta function a Gaussian's standard deviation of 0.96 meV, which is four spacings of the lower half of the modes. The modes have Bose–Einstein statistics, and the structure is frozen at every temperature. Anharmonicity, the long free paths of sound waves, any electrons' heat and a film's interfaces are left out.", "known_error": "It usually reads low, and it failed its check on films. For about 55 bulk oxide glasses at room temperature, it gave a median 0.8 of the measured value, and 0.65 to 1.1 for eight in ten. About a quarter of those were measured as diffusivities, which we multiplied by our own heat capacities. For 19 oxide and nitride films the median was 0.8 too, but that range was 0.5 to 1.6, and it predicted the changes between one laboratory's films no better than assuming none. In–Zn and In–Ga–Zn oxides read 0.45 to 0.75, and no oxide of Hf or Zr could be checked. Other temperatures are nearly unchecked, and the cold values can be much lower still, as Si₃N₄'s was at 100 K.", "at_300_k_w_per_m_k": 0.593, "along_x_y_and_z_at_300_k_w_per_m_k": [0.589, 0.562, 0.628], "by_temperature_w_per_m_k": {"100 K": 0.351, "150 K": 0.446, "200 K": 0.512, "250 K": 0.559, "300 K": 0.593, "400 K": 0.639, "500 K": 0.665, "600 K": 0.681}}, "dielectric_response": {"method": "Perturbation theory in r²SCAN+rVV10 by our DFT code, on a shifted 2×2×2 mesh, with the ions' part from the harmonic modes at Γ. One soft mode can dominate that part in a cell.", "known_error": "These weren't themselves checked against measurements. In 356 oxide cells both constants were a median 2% above those of a method in VASP, whose static constant erred by about 25% against measured oxides. That one was 1.6 to 1.8 times too high for five of nine films with much La or Zr, and only 0.4 to 0.6 of the four highest measured constants, those of Nb₂O₅, SrTa₂O₆, LaLuO₃ and a bismuth borate.", "electronic_dielectric_constant": 3.83, "static_dielectric_constant": 17.3, "mean_born_charges_e": {"La": 4.39, "O": -2.32, "Ta": 5.4}}, "run_times": ["r²SCAN+rVV10 relaxation, perturbation theory with a field and Allen–Feldman sums in our DFT code (102 atoms): 587 s on 16 vCPUs (AMD EPYC)."]}